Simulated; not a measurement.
{"material": "amorphous Nd₀.₉Al₀.₁O₁.₅ on GaN", "family": "amorphous insulators on GaN and silicon carbide", "design": {"channel": "GaN", "host": "Nd", "guest": "Al", "share": 0.1, "nitrogen": 0}, "what": "one periodic stack of amorphous Nd₀.₉Al₀.₁O₁.₅ and GaN(0001), with two interfaces", "formula": "Al4Ga120Nd36H18N120O69", "method": "Quenched from the melt with the learned potential PET-MAD, and partly relaxed in r²SCAN (our DFT code) with the channel's inner planes held. The barriers use this stack's line-up, HSE06 edges for the channel, and dielectric-dependent PBE0 edges for the vibrating glass. The channel is two mirrored halves, whose backs are capped with hydrogen and face each other across a gap.", "check_against_measurements": {"summary": "Barriers for holes were compared with 18 photoemission values from three groups, mostly of simple oxides on GaN. A change of insulator within one group's values was 0.63 eV off, against 1.03 eV for predicting no change, but among the metal oxides alone it was hardly better than predicting no change. Barriers for electrons failed the same check (1.6 eV off, no better than no change), and oxynitrides, the interface's own dipole and the other properties are unchecked.", "properties": {"barrier for holes": {"bar": "missed, with an error in a change of 0.63 eV, where 0.5 was allowed and predicting no change gives 1.03", "least_change_taken_as_resolved": "0.65 eV"}}, "failed": {"barrier for electrons": "an error in a change of 1.63 eV, against a bar of 0.50 and 1.60 for predicting no change"}}, "known_limit": "Against 12 measured cases on GaN and SiC, ten of this method's conduction edges were within about 0.8 eV, as often high as low. MgO's was about 3 eV too low, and that of an oxide of Al and Ti 1.5 eV too high. So a change in the barrier for electrons between insulators was no better than predicting none. Where our DFT code holds a lanthanide's 4f shell in the core, it uses pslibrary's PAW files with an added f projector. That projector was set by agreement with VASP, so a repeat in VASP isn't wholly independent.", "caveats": ["The learned potential treated Nd as La. DFT has Nd with its 4f shell in the core, so the edges leave out any 4f levels.", "By our own rule, a cell is partly crystallised if its cations' strongest Bragg peak is over half a perfect crystal's. Glassy ones have 0.15 to 0.4 of it, and some lie between.", "The hybrid's gaps of these glasses can miss those of real films by about 2 eV either way. Silica's is 9.9 eV against a measured 8.9 (Afanas'ev and Stesmans, 2000), and MgO's barriers on GaN are 2.3 eV for holes and 0.1 for electrons, against a measured 1.2 and 2.8 (Supardan and colleagues, 2019)."], "quench_ps": 13.8, "partly_crystallised": false, "strongest_bragg_peak_of_the_cations": 0.223, "barriers_ev": {"electrons": 2.34, "holes": -0.256}, "r2scan_gap_at_one_k_point_ev": 1.484, "largest_force_left_ev_angstrom": 0.109, "structure_from_learned_potential": {"lattice_angstrom": [[9.567, 5.524, 0.0], [-9.567, 5.524, 0.0], [0.0, 0.0, 48.977]], "sites_fractional": [["Ga", 0.9978, 0.5028, 0.5721], ["Ga", 0.1656, 0.8337, 0.5657], ["Ga", 0.9988, 0.0018, 0.5762], ["Ga", 0.1699, 0.3275, 0.5718], ["Ga", 0.3358, 0.6655, 0.574], ["Ga", 0.3374, 0.1685, 0.5729], ["Ga", 0.5009, 0.5, 0.5633], ["Ga", 0.6686, 0.8359, 0.5712], ["Ga", 0.5056, 0.0007, 0.573], ["Ga", 0.6712, 0.3345, 0.5723], ["Ga", 0.826, 0.663, 0.5747], ["Ga", 0.8416, 0.1753, 0.5759], ["N", 0.1692, 0.6675, 0.5599], ["N", 0.3359, 0.0001, 0.5598], ["N", 0.1678, 0.1591, 0.5596], ["N", 0.3335, 0.5003, 0.5586], ["N", 0.4986, 0.8323, 0.5598], ["N", 0.5034, 0.3331, 0.559], ["N", 0.668, 0.6681, 0.5581], ["N", 0.8371, 0.0057, 0.5605], ["N", 0.6717, 0.1684, 0.5601], ["N", 0.8321, 0.5019, 0.5591], ["N", 0.9953, 0.8312, 0.5616], ["N", 0.0061, 0.3389, 0.5602], ["Ga", 0.1669, 0.6649, 0.5192], ["Ga", 0.3356, 0.0015, 0.5191], ["Ga", 0.1661, 0.1648, 0.52], ["Ga", 0.3309, 0.5, 0.5185], ["Ga", 0.4996, 0.8332, 0.5199], ["Ga", 0.5007, 0.3311, 0.5185], ["Ga", 0.6692, 0.6691, 0.5183], ["Ga", 0.8349, 0.0024, 0.5205], ["Ga", 0.6686, 0.1668, 0.5202], ["Ga", 0.8331, 0.5003, 0.5196], ["Ga", 0.9972, 0.8336, 0.5199], ["Ga", 0.9997, 0.333, 0.5202], ["N", 0.0, 0.5, 0.5068], ["N", 0.1667, 0.8333, 0.5068], ["N", 0.0, 0.0, 0.5068], ["N", 0.1667, 0.3333, 0.5068], ["N", 0.3333, 0.6667, 0.5068], ["N", 0.3333, 0.1667, 0.5068], ["N", 0.5, 0.5, 0.5068], ["N", 0.6667, 0.8333, 0.5068], ["N", 0.5, 0.0, 0.5068], ["N", 0.6667, 0.3333, 0.5068], ["N", 0.8333, 0.6667, 0.5068], ["N", 0.8333, 0.1667, 0.5068], ["Ga", 0.0, 0.5, 0.4668], ["Ga", 0.1667, 0.8333, 0.4668], ["Ga", 0.0, 0.0, 0.4668], ["Ga", 0.1667, 0.3333, 0.4668], ["Ga", 0.3333, 0.6667, 0.4668], ["Ga", 0.3333, 0.1667, 0.4668], ["Ga", 0.5, 0.5, 0.4668], ["Ga", 0.6667, 0.8333, 0.4668], ["Ga", 0.5, 0.0, 0.4668], ["Ga", 0.6667, 0.3333, 0.4668], ["Ga", 0.8333, 0.6667, 0.4668], ["Ga", 0.8333, 0.1667, 0.4668], ["N", 0.1667, 0.6667, 0.4537], ["N", 0.3333, 1.0, 0.4537], ["N", 0.1667, 0.1667, 0.4537], ["N", 0.3333, 0.5, 0.4537], ["N", 0.5, 0.8333, 0.4537], ["N", 0.5, 0.3333, 0.4537], ["N", 0.6667, 0.6667, 0.4537], ["N", 0.8333, 1.0, 0.4537], ["N", 0.6667, 0.1667, 0.4537], ["N", 0.8333, 0.5, 0.4537], ["N", 0.0, 0.8333, 0.4537], ["N", 1.0, 0.3333, 0.4537], ["Ga", 0.1667, 0.6667, 0.4138], ["Ga", 0.3333, 1.0, 0.4138], ["Ga", 0.1667, 0.1667, 0.4138], ["Ga", 0.3333, 0.5, 0.4138], ["Ga", 0.5, 0.8333, 0.4138], ["Ga", 0.5, 0.3333, 0.4138], ["Ga", 0.6667, 0.6667, 0.4138], ["Ga", 0.8333, 1.0, 0.4138], ["Ga", 0.6667, 0.1667, 0.4138], ["Ga", 0.8333, 0.5, 0.4138], ["Ga", 0.0, 0.8333, 0.4138], ["Ga", 1.0, 0.3333, 0.4138], ["N", 0.0, 0.5, 0.4007], ["N", 0.1667, 0.8333, 0.4007], ["N", 0.0, 0.0, 0.4007], ["N", 0.1667, 0.3333, 0.4007], ["N", 0.3333, 0.6667, 0.4007], ["N", 0.3333, 0.1667, 0.4007], ["N", 0.5, 0.5, 0.4007], ["N", 0.6667, 0.8333, 0.4007], ["N", 0.5, 0.0, 0.4007], ["N", 0.6667, 0.3333, 0.4007], ["N", 0.8333, 0.6667, 0.4007], ["N", 0.8333, 0.1667, 0.4007], ["Ga", 0.0, 0.5, 0.3608], ["Ga", 0.1667, 0.8333, 0.3608], ["Ga", 0.0, 0.0, 0.3608], ["Ga", 0.1667, 0.3333, 0.3608], ["Ga", 0.3333, 0.6667, 0.3608], ["Ga", 0.3333, 0.1667, 0.3608], ["Ga", 0.5, 0.5, 0.3608], ["Ga", 0.6667, 0.8333, 0.3608], ["Ga", 0.5, 0.0, 0.3608], ["Ga", 0.6667, 0.3333, 0.3608], ["Ga", 0.8333, 0.6667, 0.3608], ["Ga", 0.8333, 0.1667, 0.3608], ["N", 0.1667, 0.6667, 0.3477], ["N", 0.3333, 1.0, 0.3477], ["N", 0.1667, 0.1667, 0.3477], ["N", 0.3333, 0.5, 0.3477], ["N", 0.5, 0.8333, 0.3477], ["N", 0.5, 0.3333, 0.3477], ["N", 0.6667, 0.6667, 0.3477], ["N", 0.8333, 1.0, 0.3477], ["N", 0.6667, 0.1667, 0.3477], ["N", 0.8333, 0.5, 0.3477], ["N", 0.0, 0.8333, 0.3477], ["N", 1.0, 0.3333, 0.3477], ["H", 0.3333, 1.0, 0.3269], ["H", 0.1667, 0.1667, 0.3269], ["H", 0.3333, 0.5, 0.3269], ["H", 0.5, 0.8333, 0.3269], ["H", 0.6667, 0.6667, 0.3269], ["H", 0.6667, 0.1667, 0.3269], ["H", 0.8333, 0.5, 0.3269], ["H", 0.0, 0.8333, 0.3269], ["H", 1.0, 0.3333, 0.3269], ["Ga", 0.002, 0.4947, 0.9965], ["Ga", 0.1746, 0.8294, 0.9992], ["Ga", 0.004, 0.9989, 0.0082], ["Ga", 0.1677, 0.3339, 0.9988], ["Ga", 0.3435, 0.6645, 0.0009], ["Ga", 0.3348, 0.1643, 0.9963], ["Ga", 0.5013, 0.4948, 0.9996], ["Ga", 0.6662, 0.8314, 0.0087], ["Ga", 0.5025, 0.0024, 0.0083], ["Ga", 0.6622, 0.3273, 0.9985], ["Ga", 0.8368, 0.6755, 0.9981], ["Ga", 0.8316, 0.1601, 0.9985], ["N", 0.1702, 0.6607, 0.012], ["N", 0.3345, 0.0006, 0.0132], ["N", 0.1703, 0.1671, 0.0125], ["N", 0.3353, 0.4946, 0.0135], ["N", 0.5032, 0.8366, 0.0158], ["N", 0.4973, 0.3265, 0.0128], ["N", 0.6672, 0.6649, 0.0137], ["N", 0.8355, 0.9971, 0.0147], ["N", 0.6717, 0.1666, 0.0138], ["N", 0.8342, 0.5022, 0.01], ["N", 0.0074, 0.8326, 0.0133], ["N", 0.9974, 0.3279, 0.0121], ["Ga", 0.1662, 0.6647, 0.0523], ["Ga", 0.3311, 0.0007, 0.0536], ["Ga", 0.1705, 0.1702, 0.0534], ["Ga", 0.3336, 0.4988, 0.053], ["Ga", 0.4982, 0.8322, 0.0558], ["Ga", 0.4996, 0.3319, 0.0524], ["Ga", 0.6665, 0.6633, 0.054], ["Ga", 0.834, 0.0021, 0.0552], ["Ga", 0.6696, 0.1694, 0.054], ["Ga", 0.834, 0.4999, 0.0514], ["Ga", 0.0006, 0.8306, 0.0538], ["Ga", 0.0005, 0.3338, 0.0522], ["N", 0.0, 0.5, 0.0661], ["N", 0.1667, 0.8333, 0.0661], ["N", 0.0, 0.0, 0.0661], ["N", 0.1667, 0.3333, 0.0661], ["N", 0.3333, 0.6667, 0.0661], ["N", 0.3333, 0.1667, 0.0661], ["N", 0.5, 0.5, 0.0661], ["N", 0.6667, 0.8333, 0.0661], ["N", 0.5, 0.0, 0.0661], ["N", 0.6667, 0.3333, 0.0661], ["N", 0.8333, 0.6667, 0.0661], ["N", 0.8333, 0.1667, 0.0661], ["Ga", 0.0, 0.5, 0.1061], ["Ga", 0.1667, 0.8333, 0.1061], ["Ga", 0.0, 0.0, 0.1061], ["Ga", 0.1667, 0.3333, 0.1061], ["Ga", 0.3333, 0.6667, 0.1061], ["Ga", 0.3333, 0.1667, 0.1061], ["Ga", 0.5, 0.5, 0.1061], ["Ga", 0.6667, 0.8333, 0.1061], ["Ga", 0.5, 0.0, 0.1061], ["Ga", 0.6667, 0.3333, 0.1061], ["Ga", 0.8333, 0.6667, 0.1061], ["Ga", 0.8333, 0.1667, 0.1061], ["N", 0.1667, 0.6667, 0.1191], ["N", 0.3333, 1.0, 0.1191], ["N", 0.1667, 0.1667, 0.1191], ["N", 0.3333, 0.5, 0.1191], ["N", 0.5, 0.8333, 0.1191], ["N", 0.5, 0.3333, 0.1191], ["N", 0.6667, 0.6667, 0.1191], ["N", 0.8333, 1.0, 0.1191], ["N", 0.6667, 0.1667, 0.1191], ["N", 0.8333, 0.5, 0.1191], ["N", 0.0, 0.8333, 0.1191], ["N", 1.0, 0.3333, 0.1191], ["Ga", 0.1667, 0.6667, 0.1591], ["Ga", 0.3333, 1.0, 0.1591], ["Ga", 0.1667, 0.1667, 0.1591], ["Ga", 0.3333, 0.5, 0.1591], ["Ga", 0.5, 0.8333, 0.1591], ["Ga", 0.5, 0.3333, 0.1591], ["Ga", 0.6667, 0.6667, 0.1591], ["Ga", 0.8333, 1.0, 0.1591], ["Ga", 0.6667, 0.1667, 0.1591], ["Ga", 0.8333, 0.5, 0.1591], ["Ga", 0.0, 0.8333, 0.1591], ["Ga", 1.0, 0.3333, 0.1591], ["N", 0.0, 0.5, 0.1722], ["N", 0.1667, 0.8333, 0.1722], ["N", 0.0, 0.0, 0.1722], ["N", 0.1667, 0.3333, 0.1722], ["N", 0.3333, 0.6667, 0.1722], ["N", 0.3333, 0.1667, 0.1722], ["N", 0.5, 0.5, 0.1722], ["N", 0.6667, 0.8333, 0.1722], ["N", 0.5, 0.0, 0.1722], ["N", 0.6667, 0.3333, 0.1722], ["N", 0.8333, 0.6667, 0.1722], ["N", 0.8333, 0.1667, 0.1722], ["Ga", 0.0, 0.5, 0.2121], ["Ga", 0.1667, 0.8333, 0.2121], ["Ga", 0.0, 0.0, 0.2121], ["Ga", 0.1667, 0.3333, 0.2121], ["Ga", 0.3333, 0.6667, 0.2121], ["Ga", 0.3333, 0.1667, 0.2121], ["Ga", 0.5, 0.5, 0.2121], ["Ga", 0.6667, 0.8333, 0.2121], ["Ga", 0.5, 0.0, 0.2121], ["Ga", 0.6667, 0.3333, 0.2121], ["Ga", 0.8333, 0.6667, 0.2121], ["Ga", 0.8333, 0.1667, 0.2121], ["N", 0.1667, 0.6667, 0.2252], ["N", 0.3333, 1.0, 0.2252], ["N", 0.1667, 0.1667, 0.2252], ["N", 0.3333, 0.5, 0.2252], ["N", 0.5, 0.8333, 0.2252], ["N", 0.5, 0.3333, 0.2252], ["N", 0.6667, 0.6667, 0.2252], ["N", 0.8333, 1.0, 0.2252], ["N", 0.6667, 0.1667, 0.2252], ["N", 0.8333, 0.5, 0.2252], ["N", 0.0, 0.8333, 0.2252], ["N", 1.0, 0.3333, 0.2252], ["H", 0.3333, 1.0, 0.246], ["H", 0.1667, 0.1667, 0.246], ["H", 0.3333, 0.5, 0.246], ["H", 0.5, 0.8333, 0.246], ["H", 0.6667, 0.6667, 0.246], ["H", 0.6667, 0.1667, 0.246], ["H", 0.8333, 0.5, 0.246], ["H", 0.0, 0.8333, 0.246], ["H", 1.0, 0.3333, 0.246], ["O", 0.6456, 0.2877, 0.9623], ["Nd", 0.3125, 0.4989, 0.7604], ["O", 0.5358, 0.497, 0.9633], ["O", 0.624, 0.6184, 0.6768], ["O", 0.6651, 0.0629, 0.8684], ["O", 0.2558, 0.2763, 0.7697], ["O", 0.0051, 0.4807, 0.9588], ["Nd", 0.5529, 0.6284, 0.8236], ["Al", 0.7679, 0.244, 0.8782], ["O", 0.8344, 0.5082, 0.6596], ["Nd", 0.243, 0.127, 0.8681], ["Nd", 0.5903, 0.1032, 0.8237], ["Nd", 0.4969, 0.8118, 0.8831], ["O", 0.7451, 0.5787, 0.8291], ["O", 0.0281, 0.9061, 0.8595], ["O", 0.1728, 0.3979, 0.7167], ["O", 0.413, 0.4399, 0.8532], ["O", 0.9251, 0.1444, 0.7535], ["O", 0.1912, 0.6118, 0.6627], ["O", 0.7444, 0.8628, 0.8341], ["O", 0.0606, 0.5573, 0.8422], ["Nd", 0.3965, 0.4193, 0.6966], ["O", 0.2205, 0.1706, 0.6902], ["Nd", 0.1959, 0.6285, 0.7077], ["O", 0.459, 0.8964, 0.9222], ["O", 0.0919, 0.2005, 0.8431], ["O", 0.5142, 0.0191, 0.6103], ["Nd", 0.608, 0.4266, 0.8726], ["Nd", 0.7916, 0.9925, 0.6367], ["O", 0.9365, 0.2721, 0.885], ["Nd", 0.5361, 0.6181, 0.6354], ["O", 0.7169, 0.8627, 0.9009], ["Nd", 0.1216, 0.4388, 0.6326], ["O", 0.3181, 0.1467, 0.959], ["O", 0.4233, 0.6298, 0.7176], ["O", 0.5231, 0.161, 0.6592], ["O", 0.4162, 0.6936, 0.967], ["Nd", 0.8811, 0.0263, 0.8724], ["Nd", 0.2346, 0.7009, 0.8076], ["Nd", 0.8654, 0.4561, 0.8116], ["Nd", 0.0387, 0.1998, 0.7954], ["O", 0.6766, 0.3324, 0.6112], ["O", 0.8702, 0.1982, 0.613], ["O", 0.025, 0.7004, 0.7975], ["O", 0.3827, 0.8501, 0.6934], ["O", 0.7099, 0.3001, 0.9062], ["O", 0.7297, 0.3199, 0.8499], ["Nd", 0.7496, 0.2017, 0.7549], ["Nd", 0.0453, 0.7972, 0.754], ["O", 0.4145, 0.9347, 0.7936], ["O", 0.3855, 0.1166, 0.8346], ["Nd", 0.8015, 0.5045, 0.9389], ["O", 0.8456, 0.7275, 0.9621], ["O", 0.3318, 0.4202, 0.6541], ["O", 0.2973, 0.983, 0.7481], ["Nd", 0.191, 0.4514, 0.8569], ["Nd", 0.664, 0.4851, 0.7544], ["Al", 0.3971, 0.9018, 0.7579], ["Nd", 0.626, 0.7192, 0.9383], ["O", 0.9796, 0.5195, 0.6092], ["O", 0.6691, 0.8141, 0.6075], ["O", 0.563, 0.3435, 0.7162], ["O", 0.1708, 0.3316, 0.9614], ["Nd", 0.3084, 0.0169, 0.6984], ["O", 0.5843, 0.26, 0.7842], ["O", 0.42, 0.5917, 0.9149], ["Nd", 0.872, 0.7337, 0.6854], ["O", 0.071, 0.1208, 0.911], ["O", 0.1981, 0.3178, 0.6076], ["O", 0.5329, 0.574, 0.778], ["O", 0.8213, 0.2174, 0.8015], ["O", 0.0942, 0.7883, 0.708], ["Nd", 0.2509, 0.6845, 0.9366], ["O", 0.778, 0.6192, 0.6107], ["O", 0.9966, 0.0024, 0.6136], ["O", 0.8194, 0.2097, 0.7042], ["Nd", 0.0074, 0.1655, 0.7115], ["O", 0.2343, 0.9544, 0.9007], ["Nd", 0.3363, 0.1357, 0.7869], ["O", 0.3907, 0.6949, 0.8389], ["Nd", 0.2023, 0.1415, 0.6399], ["O", 0.1789, 0.4614, 0.801], ["O", 0.825, 0.7028, 0.7318], ["O", 0.2382, 0.6551, 0.889], ["Nd", 0.3535, 0.8326, 0.6446], ["O", 0.227, 0.9512, 0.6539], ["Nd", 0.9201, 0.8235, 0.8195], ["Nd", 0.587, 0.8396, 0.7041], ["O", 0.0672, 0.9825, 0.7862], ["O", 0.3835, 0.1821, 0.6094], ["Nd", 0.3593, 0.3679, 0.9329], ["O", 0.6725, 0.559, 0.9102], ["O", 0.5591, 0.972, 0.7417], ["O", 0.0059, 0.6875, 0.9173], ["O", 0.8697, 0.9479, 0.6805], ["Al", 0.527, 0.1741, 0.6238], ["Nd", 0.0871, 0.9261, 0.935], ["Nd", 0.0878, 0.7317, 0.8763], ["O", 0.851, 0.4551, 0.7598], ["Al", 0.823, 0.4987, 0.624], ["O", 0.5624, 0.8277, 0.6564], ["Nd", 0.7059, 0.3128, 0.6857], ["Nd", 0.9709, 0.254, 0.9342], ["O", 0.1999, 0.8403, 0.9626], ["Nd", 0.4904, 0.1169, 0.9289], ["O", 0.8132, 0.1063, 0.9631], ["O", 0.4258, 0.2541, 0.9004], ["O", 0.2679, 0.7178, 0.7572], ["O", 0.3244, 0.6435, 0.6112]]}, "structure_after_r2scan": {"lattice_angstrom": [[9.567, 5.524, 0.0], [-9.567, 5.524, 0.0], [0.0, 0.0, 48.977]], "sites_fractional": [["Ga", 0.994, 0.5019, 0.5734], ["Ga", 0.1642, 0.8347, 0.5667], ["Ga", 0.9979, 0.0042, 0.5776], ["Ga", 0.1654, 0.3286, 0.5731], ["Ga", 0.3352, 0.6691, 0.5748], ["Ga", 0.3351, 0.1705, 0.5735], ["Ga", 0.5005, 0.5012, 0.5651], ["Ga", 0.6682, 0.8372, 0.5725], ["Ga", 0.5029, 0.0028, 0.5742], ["Ga", 0.67, 0.3358, 0.573], ["Ga", 0.8248, 0.6639, 0.5751], ["Ga", 0.8371, 0.1733, 0.5769], ["N", 0.1665, 0.6674, 0.5603], ["N", 0.3336, 0.0018, 0.56], ["N", 0.1663, 0.162, 0.5601], ["N", 0.3325, 0.5017, 0.5596], ["N", 0.4984, 0.8352, 0.5603], ["N", 0.5025, 0.3345, 0.5591], ["N", 0.6665, 0.6696, 0.5585], ["N", 0.8362, 0.0058, 0.5608], ["N", 0.6688, 0.1689, 0.5604], ["N", 0.8309, 0.5026, 0.5592], ["N", 0.9944, 0.8332, 0.5619], ["N", 0.0017, 0.3384, 0.5606], ["Ga", 0.1665, 0.6648, 0.5198], ["Ga", 0.3354, 0.0017, 0.5197], ["Ga", 0.1658, 0.1651, 0.5206], ["Ga", 0.331, 0.5001, 0.5194], ["Ga", 0.4999, 0.8339, 0.5206], ["Ga", 0.5008, 0.3318, 0.5191], ["Ga", 0.6687, 0.6691, 0.519], ["Ga", 0.8348, 0.0025, 0.5212], ["Ga", 0.6683, 0.1668, 0.5208], ["Ga", 0.8329, 0.5003, 0.52], ["Ga", 0.9969, 0.834, 0.5205], ["Ga", 0.999, 0.333, 0.5208], ["N", 0.0, 0.5, 0.5068], ["N", 0.1667, 0.8333, 0.5068], ["N", 0.0, 0.0, 0.5068], ["N", 0.1667, 0.3333, 0.5068], ["N", 0.3333, 0.6667, 0.5068], ["N", 0.3333, 0.1667, 0.5068], ["N", 0.5, 0.5, 0.5068], ["N", 0.6667, 0.8333, 0.5068], ["N", 0.5, 0.0, 0.5068], ["N", 0.6667, 0.3333, 0.5068], ["N", 0.8333, 0.6667, 0.5068], ["N", 0.8333, 0.1667, 0.5068], ["Ga", 0.0, 0.5, 0.4668], ["Ga", 0.1667, 0.8333, 0.4668], ["Ga", 0.0, 0.0, 0.4668], ["Ga", 0.1667, 0.3333, 0.4668], ["Ga", 0.3333, 0.6667, 0.4668], ["Ga", 0.3333, 0.1667, 0.4668], ["Ga", 0.5, 0.5, 0.4668], ["Ga", 0.6667, 0.8333, 0.4668], ["Ga", 0.5, 0.0, 0.4668], ["Ga", 0.6667, 0.3333, 0.4668], ["Ga", 0.8333, 0.6667, 0.4668], ["Ga", 0.8333, 0.1667, 0.4668], ["N", 0.1667, 0.6667, 0.4537], ["N", 0.3333, 1.0, 0.4537], ["N", 0.1667, 0.1667, 0.4537], ["N", 0.3333, 0.5, 0.4537], ["N", 0.5, 0.8333, 0.4537], ["N", 0.5, 0.3333, 0.4537], ["N", 0.6667, 0.6667, 0.4537], ["N", 0.8333, 1.0, 0.4537], ["N", 0.6667, 0.1667, 0.4537], ["N", 0.8333, 0.5, 0.4537], ["N", 0.0, 0.8333, 0.4537], ["N", 1.0, 0.3333, 0.4537], ["Ga", 0.1667, 0.6667, 0.4138], ["Ga", 0.3333, 1.0, 0.4138], ["Ga", 0.1667, 0.1667, 0.4138], ["Ga", 0.3333, 0.5, 0.4138], ["Ga", 0.5, 0.8333, 0.4138], ["Ga", 0.5, 0.3333, 0.4138], ["Ga", 0.6667, 0.6667, 0.4138], ["Ga", 0.8333, 1.0, 0.4138], ["Ga", 0.6667, 0.1667, 0.4138], ["Ga", 0.8333, 0.5, 0.4138], ["Ga", 0.0, 0.8333, 0.4138], ["Ga", 1.0, 0.3333, 0.4138], ["N", 0.0, 0.5, 0.4007], ["N", 0.1667, 0.8333, 0.4007], ["N", 0.0, 0.0, 0.4007], ["N", 0.1667, 0.3333, 0.4007], ["N", 0.3333, 0.6667, 0.4007], ["N", 0.3333, 0.1667, 0.4007], ["N", 0.5, 0.5, 0.4007], ["N", 0.6667, 0.8333, 0.4007], ["N", 0.5, 0.0, 0.4007], ["N", 0.6667, 0.3333, 0.4007], ["N", 0.8333, 0.6667, 0.4007], ["N", 0.8333, 0.1667, 0.4007], ["Ga", 0.0, 0.5, 0.3608], ["Ga", 0.1667, 0.8333, 0.3608], ["Ga", 0.0, 0.0, 0.3608], ["Ga", 0.1667, 0.3333, 0.3608], ["Ga", 0.3333, 0.6667, 0.3608], ["Ga", 0.3333, 0.1667, 0.3608], ["Ga", 0.5, 0.5, 0.3608], ["Ga", 0.6667, 0.8333, 0.3608], ["Ga", 0.5, 0.0, 0.3608], ["Ga", 0.6667, 0.3333, 0.3608], ["Ga", 0.8333, 0.6667, 0.3608], ["Ga", 0.8333, 0.1667, 0.3608], ["N", 0.1667, 0.6667, 0.3477], ["N", 0.3333, 1.0, 0.3477], ["N", 0.1667, 0.1667, 0.3477], ["N", 0.3333, 0.5, 0.3477], ["N", 0.5, 0.8333, 0.3477], ["N", 0.5, 0.3333, 0.3477], ["N", 0.6667, 0.6667, 0.3477], ["N", 0.8333, 1.0, 0.3477], ["N", 0.6667, 0.1667, 0.3477], ["N", 0.8333, 0.5, 0.3477], ["N", 0.0, 0.8333, 0.3477], ["N", 1.0, 0.3333, 0.3477], ["H", 0.3333, 1.0, 0.3269], ["H", 0.1667, 0.1667, 0.3269], ["H", 0.3333, 0.5, 0.3269], ["H", 0.5, 0.8333, 0.3269], ["H", 0.6667, 0.6667, 0.3269], ["H", 0.6667, 0.1667, 0.3269], ["H", 0.8333, 0.5, 0.3269], ["H", 0.0, 0.8333, 0.3269], ["H", 1.0, 0.3333, 0.3269], ["Ga", 0.9966, 0.4939, 0.9948], ["Ga", 0.1705, 0.8288, 0.9974], ["Ga", 0.0012, 0.999, 0.0068], ["Ga", 0.166, 0.3357, 0.9973], ["Ga", 0.3444, 0.6673, 0.0003], ["Ga", 0.3327, 0.1654, 0.9955], ["Ga", 0.4998, 0.4951, 0.9996], ["Ga", 0.6628, 0.8318, 0.0061], ["Ga", 0.5017, 0.0028, 0.0064], ["Ga", 0.6577, 0.3245, 0.9974], ["Ga", 0.8314, 0.6731, 0.9969], ["Ga", 0.8314, 0.1602, 0.9986], ["N", 0.1685, 0.6609, 0.0111], ["N", 0.3323, 0.9997, 0.0123], ["N", 0.1678, 0.1682, 0.012], ["N", 0.3336, 0.4959, 0.0131], ["N", 0.5021, 0.8383, 0.0161], ["N", 0.495, 0.326, 0.0129], ["N", 0.6652, 0.6661, 0.0136], ["N", 0.8329, 0.9957, 0.0148], ["N", 0.6706, 0.1666, 0.0136], ["N", 0.8301, 0.5008, 0.0097], ["N", 0.0037, 0.8318, 0.0125], ["N", 0.9969, 0.3298, 0.0117], ["Ga", 0.1659, 0.6644, 0.0514], ["Ga", 0.3311, 0.0005, 0.0527], ["Ga", 0.1699, 0.1702, 0.0526], ["Ga", 0.3333, 0.4988, 0.0525], ["Ga", 0.4988, 0.8329, 0.0552], ["Ga", 0.4994, 0.3318, 0.0521], ["Ga", 0.6665, 0.6645, 0.0533], ["Ga", 0.8331, 0.001, 0.0546], ["Ga", 0.669, 0.169, 0.0533], ["Ga", 0.8332, 0.4997, 0.0507], ["Ga", 0.0002, 0.8306, 0.0529], ["Ga", 0.0005, 0.3343, 0.0515], ["N", 0.0, 0.5, 0.0661], ["N", 0.1667, 0.8333, 0.0661], ["N", 0.0, 0.0, 0.0661], ["N", 0.1667, 0.3333, 0.0661], ["N", 0.3333, 0.6667, 0.0661], ["N", 0.3333, 0.1667, 0.0661], ["N", 0.5, 0.5, 0.0661], ["N", 0.6667, 0.8333, 0.0661], ["N", 0.5, 0.0, 0.0661], ["N", 0.6667, 0.3333, 0.0661], ["N", 0.8333, 0.6667, 0.0661], ["N", 0.8333, 0.1667, 0.0661], ["Ga", 0.0, 0.5, 0.1061], ["Ga", 0.1667, 0.8333, 0.1061], ["Ga", 0.0, 0.0, 0.1061], ["Ga", 0.1667, 0.3333, 0.1061], ["Ga", 0.3333, 0.6667, 0.1061], ["Ga", 0.3333, 0.1667, 0.1061], ["Ga", 0.5, 0.5, 0.1061], ["Ga", 0.6667, 0.8333, 0.1061], ["Ga", 0.5, 0.0, 0.1061], ["Ga", 0.6667, 0.3333, 0.1061], ["Ga", 0.8333, 0.6667, 0.1061], ["Ga", 0.8333, 0.1667, 0.1061], ["N", 0.1667, 0.6667, 0.1191], ["N", 0.3333, 1.0, 0.1191], ["N", 0.1667, 0.1667, 0.1191], ["N", 0.3333, 0.5, 0.1191], ["N", 0.5, 0.8333, 0.1191], ["N", 0.5, 0.3333, 0.1191], ["N", 0.6667, 0.6667, 0.1191], ["N", 0.8333, 1.0, 0.1191], ["N", 0.6667, 0.1667, 0.1191], ["N", 0.8333, 0.5, 0.1191], ["N", 0.0, 0.8333, 0.1191], ["N", 1.0, 0.3333, 0.1191], ["Ga", 0.1667, 0.6667, 0.1591], ["Ga", 0.3333, 1.0, 0.1591], ["Ga", 0.1667, 0.1667, 0.1591], ["Ga", 0.3333, 0.5, 0.1591], ["Ga", 0.5, 0.8333, 0.1591], ["Ga", 0.5, 0.3333, 0.1591], ["Ga", 0.6667, 0.6667, 0.1591], ["Ga", 0.8333, 1.0, 0.1591], ["Ga", 0.6667, 0.1667, 0.1591], ["Ga", 0.8333, 0.5, 0.1591], ["Ga", 0.0, 0.8333, 0.1591], ["Ga", 1.0, 0.3333, 0.1591], ["N", 0.0, 0.5, 0.1722], ["N", 0.1667, 0.8333, 0.1722], ["N", 0.0, 0.0, 0.1722], ["N", 0.1667, 0.3333, 0.1722], ["N", 0.3333, 0.6667, 0.1722], ["N", 0.3333, 0.1667, 0.1722], ["N", 0.5, 0.5, 0.1722], ["N", 0.6667, 0.8333, 0.1722], ["N", 0.5, 0.0, 0.1722], ["N", 0.6667, 0.3333, 0.1722], ["N", 0.8333, 0.6667, 0.1722], ["N", 0.8333, 0.1667, 0.1722], ["Ga", 0.0, 0.5, 0.2121], ["Ga", 0.1667, 0.8333, 0.2121], ["Ga", 0.0, 0.0, 0.2121], ["Ga", 0.1667, 0.3333, 0.2121], ["Ga", 0.3333, 0.6667, 0.2121], ["Ga", 0.3333, 0.1667, 0.2121], ["Ga", 0.5, 0.5, 0.2121], ["Ga", 0.6667, 0.8333, 0.2121], ["Ga", 0.5, 0.0, 0.2121], ["Ga", 0.6667, 0.3333, 0.2121], ["Ga", 0.8333, 0.6667, 0.2121], ["Ga", 0.8333, 0.1667, 0.2121], ["N", 0.1667, 0.6667, 0.2252], ["N", 0.3333, 1.0, 0.2252], ["N", 0.1667, 0.1667, 0.2252], ["N", 0.3333, 0.5, 0.2252], ["N", 0.5, 0.8333, 0.2252], ["N", 0.5, 0.3333, 0.2252], ["N", 0.6667, 0.6667, 0.2252], ["N", 0.8333, 1.0, 0.2252], ["N", 0.6667, 0.1667, 0.2252], ["N", 0.8333, 0.5, 0.2252], ["N", 0.0, 0.8333, 0.2252], ["N", 1.0, 0.3333, 0.2252], ["H", 0.3333, 1.0, 0.246], ["H", 0.1667, 0.1667, 0.246], ["H", 0.3333, 0.5, 0.246], ["H", 0.5, 0.8333, 0.246], ["H", 0.6667, 0.6667, 0.246], ["H", 0.6667, 0.1667, 0.246], ["H", 0.8333, 0.5, 0.246], ["H", 0.0, 0.8333, 0.246], ["H", 1.0, 0.3333, 0.246], ["O", 0.6286, 0.2765, 0.9618], ["Nd", 0.2867, 0.4947, 0.7619], ["O", 0.5336, 0.496, 0.9636], ["O", 0.6098, 0.6211, 0.679], ["O", 0.6264, 0.0484, 0.867], ["O", 0.228, 0.2736, 0.772], ["O", 0.988, 0.4761, 0.9575], ["Nd", 0.541, 0.64, 0.8223], ["Al", 0.7277, 0.2267, 0.8786], ["O", 0.8208, 0.5128, 0.6613], ["Nd", 0.2097, 0.1138, 0.8674], ["Nd", 0.5658, 0.1063, 0.823], ["Nd", 0.4743, 0.8054, 0.8821], ["O", 0.7172, 0.573, 0.827], ["O", 0.0071, 0.8943, 0.8602], ["O", 0.1604, 0.4132, 0.7176], ["O", 0.405, 0.4631, 0.8527], ["O", 0.9085, 0.1451, 0.7538], ["O", 0.1975, 0.6341, 0.6639], ["O", 0.7327, 0.8644, 0.8328], ["O", 0.0416, 0.5639, 0.8415], ["Nd", 0.379, 0.4323, 0.6977], ["O", 0.1997, 0.1823, 0.6893], ["Nd", 0.1981, 0.6497, 0.7092], ["O", 0.4299, 0.8908, 0.9207], ["O", 0.0735, 0.2021, 0.845], ["O", 0.4975, 0.0229, 0.6111], ["Nd", 0.5699, 0.4098, 0.8704], ["Nd", 0.7916, 0.9913, 0.6384], ["O", 0.887, 0.2418, 0.8888], ["Nd", 0.5254, 0.6378, 0.6392], ["O", 0.6859, 0.8454, 0.8982], ["Nd", 0.1349, 0.4651, 0.6339], ["O", 0.31, 0.1504, 0.9586], ["O", 0.4111, 0.6431, 0.7185], ["O", 0.5181, 0.1779, 0.6599], ["O", 0.4304, 0.7107, 0.9674], ["Nd", 0.8531, 0.0187, 0.8719], ["Nd", 0.2091, 0.6979, 0.8068], ["Nd", 0.8439, 0.4537, 0.8124], ["Nd", 0.0155, 0.1913, 0.7962], ["O", 0.6724, 0.3355, 0.6115], ["O", 0.8491, 0.1848, 0.6138], ["O", 0.0003, 0.6953, 0.7965], ["O", 0.3778, 0.8755, 0.6952], ["O", 0.6606, 0.2846, 0.9049], ["O", 0.704, 0.3145, 0.8502], ["Nd", 0.7331, 0.2022, 0.7568], ["Nd", 0.0275, 0.8059, 0.756], ["O", 0.3804, 0.9351, 0.7956], ["O", 0.37, 0.1362, 0.8352], ["Nd", 0.7703, 0.4843, 0.936], ["O", 0.8299, 0.7207, 0.961], ["O", 0.3245, 0.4371, 0.654], ["O", 0.2766, 0.9877, 0.7492], ["Nd", 0.1873, 0.4616, 0.8533], ["Nd", 0.6379, 0.4785, 0.757], ["Al", 0.3769, 0.9077, 0.7598], ["Nd", 0.6149, 0.7108, 0.936], ["O", 0.9729, 0.5158, 0.6105], ["O", 0.6682, 0.8174, 0.6087], ["O", 0.5377, 0.3581, 0.7173], ["O", 0.1705, 0.3415, 0.96], ["Nd", 0.2739, 0.0172, 0.6999], ["O", 0.5566, 0.2509, 0.784], ["O", 0.398, 0.5914, 0.917], ["Nd", 0.8485, 0.7357, 0.6902], ["O", 0.0208, 0.0841, 0.9118], ["O", 0.1817, 0.3181, 0.609], ["O", 0.5048, 0.5672, 0.7781], ["O", 0.799, 0.2149, 0.8025], ["O", 0.0783, 0.7968, 0.7088], ["Nd", 0.2504, 0.6784, 0.936], ["O", 0.7767, 0.6208, 0.6106], ["O", 0.9971, 0.0081, 0.6149], ["O", 0.7954, 0.2183, 0.706], ["Nd", 0.986, 0.1821, 0.7119], ["O", 0.2152, 0.9469, 0.9002], ["Nd", 0.313, 0.1356, 0.7882], ["O", 0.371, 0.7002, 0.8381], ["Nd", 0.2013, 0.1561, 0.6408], ["O", 0.1594, 0.4622, 0.8019], ["O", 0.807, 0.6964, 0.735], ["O", 0.2169, 0.6388, 0.8895], ["Nd", 0.3534, 0.8529, 0.6475], ["O", 0.2283, 0.9694, 0.654], ["Nd", 0.9008, 0.8131, 0.821], ["Nd", 0.5753, 0.8579, 0.7064], ["O", 0.0429, 0.98, 0.7885], ["O", 0.3787, 0.194, 0.6099], ["Nd", 0.3629, 0.3764, 0.9326], ["O", 0.6225, 0.5299, 0.9111], ["O", 0.5423, 0.9737, 0.745], ["O", 0.96, 0.6746, 0.9139], ["O", 0.8508, 0.9522, 0.6841], ["Al", 0.5201, 0.1822, 0.6247], ["Nd", 0.0514, 0.8985, 0.9326], ["Nd", 0.0781, 0.7272, 0.8764], ["O", 0.8209, 0.443, 0.7625], ["Al", 0.8171, 0.5009, 0.6257], ["O", 0.5611, 0.8467, 0.658], ["Nd", 0.683, 0.3253, 0.6882], ["Nd", 0.9635, 0.2389, 0.9333], ["O", 0.1807, 0.831, 0.9608], ["Nd", 0.4477, 0.1044, 0.9261], ["O", 0.8155, 0.0978, 0.9641], ["O", 0.3846, 0.2466, 0.8983], ["O", 0.2501, 0.7216, 0.758], ["O", 0.3238, 0.6572, 0.612]]}, "definitions": "The barrier for holes is the channel's valence edge less the insulator's, and that for electrons is the insulator's conduction edge less the channel's. By our own rule, the glass's valence edge passes over one filled level for every 20 anions, which in oxides usually puts it 0.2 to 0.7 eV under the highest, and with nitrogen can put it further. Its conduction edge passes over up to as many empty levels that are spread over fewer than ten atoms.", "run_times": ["r²SCAN and HSE06 on the channel's crystal in our DFT code (4 atoms): 11 s on 16 vCPUs (Intel Xeon).", "melt, quench and vibrations of the glass with PET-MAD, 6 runs (95 atoms): 1,573 to 1,672 s each on 4 vCPUs (AMD EPYC).", "r²SCAN relaxation of the glass in our DFT code, 6 runs (95 atoms): 201 to 1,237 s each on 16 vCPUs (Intel Xeon).", "levels of the glass in our DFT code, once with HSE06 and twice with dielectric-dependent PBE0, 6 runs (95 atoms): 348 to 657 s each on 16 vCPUs (Intel Xeon).", "melt and quench of the insulator on the channel with PET-MAD, 10 runs (277 atoms): 1,190 to 2,598 s each on 16 vCPUs (AMD EPYC).", "r²SCAN relaxation of the stack in our DFT code, 10 runs (367 atoms): 561 to 1,844 s each on 16 vCPUs (Intel Xeon)."]}